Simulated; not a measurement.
{"series": "H replaced by Cl (1 for each (1×1) cell), on H-ended (111) faces of the class: group IV", "what_changes": "the material, and with it the slab's cell and thickness", "about": "These values are gathered from the members' own records, and the series may have further members that aren't given here. A pair of members is compared in the methods that have both. The methods disagree on it if two put it in opposite orders, each by more than any stated margin, and it's otherwise too close to tell if one is within that margin. Signs are counted likewise. A percentage is null where the mean size is within the margin. Agreement between methods doesn't show that they're right.", "quantities": [{"quantity": "the mean energy of H(surface) + HCl(g) → Cl(surface) + H₂(g), in eV", "methods_and_checks": ["r²SCAN+rVV10, on the lowest structures that a search on learned potentials and DFT's relaxations found. A mean or a change counts from the starting surface. RPBE, rev-vdW-DF2 and HSE06 are single points on the r²SCAN+rVV10 structures and lattice, and of those only rev-vdW-DF2 has dispersion. The cell keeps the untreated lattice, so a modified layer can be strained. Energies have no zero-point, thermal or spin–orbit terms, and none is a barrier. Against measurements, r²SCAN+rVV10 overbound atoms on metals by a mean 12% of their bonds (28% for halogens), where RPBE erred by 5%, and its shifts of levels were off by 38%. Both missed our marks. No binding energy was checked on a semiconductor."], "members": [{"member": "Ge(111), with one H on each top Ge atom, at 7.2 per nm²", "note": "The added atoms lie on the surface, and break none of its back bonds.", "r²SCAN+rVV10": -0.63, "RPBE": -0.39, "rev-vdW-DF2": -0.65, "HSE06": -0.4}, {"member": "Si(111), with one H on each top Si atom, at 7.8 per nm²", "note": "The added atoms lie on the surface, and break none of its back bonds.", "r²SCAN+rVV10": -0.81, "RPBE": -0.52, "rev-vdW-DF2": -0.81, "HSE06": -0.57}, {"member": "diamond(111), with one H on each top C atom, at 18.3 per nm²", "note": "Back bonds broken in the cell, besides those of the atoms that were exchanged: 16. Added atoms that lie beneath a neighbour: 4. Atoms other than H, N, O, S and halogens that lie over 1.2 Å from the starting places that they best match: 32 C (up to 5.3 Å; 32 lifted by over 1.5 Å, and at most 5.3). With so many moved, another matching of the atoms could give far fewer broken and new bonds. Part or all of the modified layer has lifted off, as a free sheet or ribbon of C₃₂Cl₈ a cell, with no bond to the slab and 3.2 Å from its nearest atom, so all the values are for that, over the surface beneath.", "r²SCAN+rVV10": 2.09, "RPBE": 2.1, "rev-vdW-DF2": 2.06, "HSE06": 2.43}], "agreement": {"margin": 0.03, "all methods": {"on_each_member's_sign": {"agree": 3, "disagree": 0}, "on_each_pair's_order": {"agree": 3, "disagree": 0}}, "RPBE against r²SCAN+rVV10": {"on_each_member's_sign": {"agree": 3, "disagree": 0}, "on_each_pair's_order": {"agree": 3, "disagree": 0}, "mean_difference": 0.18, "mean_absolute_difference_as_percent_of_the_mean_size": 15.3, "mean_absolute_difference_in_changes_between_members_as_percent_of_their_mean_size": 9.7}, "rev-vdW-DF2 against r²SCAN+rVV10": {"on_each_member's_sign": {"agree": 3, "disagree": 0}, "on_each_pair's_order": {"agree": 3, "disagree": 0}, "mean_difference": -0.0167, "mean_absolute_difference_as_percent_of_the_mean_size": 1.4, "mean_absolute_difference_in_changes_between_members_as_percent_of_their_mean_size": 1.0}, "HSE06 against r²SCAN+rVV10": {"on_each_member's_sign": {"agree": 3, "disagree": 0}, "on_each_pair's_order": {"agree": 3, "disagree": 0}, "mean_difference": 0.27, "mean_absolute_difference_as_percent_of_the_mean_size": 22.9, "mean_absolute_difference_in_changes_between_members_as_percent_of_their_mean_size": 3.8}}}, {"quantity": "the rise of the vacuum level over the slab's inside, in eV", "methods_and_checks": [{"for": ["Ge(111), with one H on each top Ge atom, at 7.2 per nm²", "Si(111), with one H on each top Si atom, at 7.8 per nm²"], "about": "r²SCAN+rVV10, on the lowest structures that a search on learned potentials and DFT's relaxations found. A mean or a change counts from the starting surface. RPBE, rev-vdW-DF2 and HSE06 are single points on the r²SCAN+rVV10 structures and lattice, and of those only rev-vdW-DF2 has dispersion. The cell keeps the untreated lattice, so a modified layer can be strained. Energies have no zero-point, thermal or spin–orbit terms, and none is a barrier. Against measurements, r²SCAN+rVV10 overbound atoms on metals by a mean 12% of their bonds (28% for halogens), where RPBE erred by 5%, and its shifts of levels were off by 38%. Both missed our marks. No binding energy was checked on a semiconductor."}, {"for": ["diamond(111), with one H on each top C atom, at 18.3 per nm²"], "about": "r²SCAN+rVV10, on the lowest structures that a search on learned potentials and DFT's relaxations found. A mean or a change counts from the starting surface. RPBE, rev-vdW-DF2 and HSE06 are single points on the r²SCAN+rVV10 structures and lattice, and of those only rev-vdW-DF2 has dispersion. The cell keeps the untreated lattice, so a modified layer can be strained. Energies have no zero-point, thermal or spin–orbit terms, and none is a barrier. Against measurements, r²SCAN+rVV10 overbound atoms on metals by a mean 12% of their bonds (28% for halogens), where RPBE erred by 5%, and its shifts of levels were off by 38%. Both missed our marks. No binding energy was checked on a semiconductor. A rebuilt layer's shift of levels depends on the structure that its search ended in, which all the methods share. In 76 such layers a second search moved it by a mean 22% (0.24 eV) in r²SCAN+rVV10, and by up to 2 eV, with a change of sign. It moved 78 plain overlayers' shifts by a mean 4%, and seven of those by 0.05 to 0.5 eV."}], "members": [{"member": "Ge(111), with one H on each top Ge atom, at 7.2 per nm²", "r²SCAN+rVV10": 1.7, "RPBE": 1.6, "rev-vdW-DF2": 1.6, "HSE06": 1.78}, {"member": "Si(111), with one H on each top Si atom, at 7.8 per nm²", "r²SCAN+rVV10": 1.1, "RPBE": 1.02, "rev-vdW-DF2": 1.04, "HSE06": 1.19}, {"member": "diamond(111), with one H on each top C atom, at 18.3 per nm²", "r²SCAN+rVV10": 2.85, "RPBE": 2.79, "rev-vdW-DF2": 2.66, "HSE06": 2.98}], "agreement": {"margin": 0.03, "all methods": {"on_each_member's_sign": {"agree": 3, "disagree": 0}, "on_each_pair's_order": {"agree": 3, "disagree": 0}}, "RPBE against r²SCAN+rVV10": {"on_each_member's_sign": {"agree": 3, "disagree": 0}, "on_each_pair's_order": {"agree": 3, "disagree": 0}, "mean_difference": -0.08, "mean_absolute_difference_as_percent_of_the_mean_size": 4.2, "mean_absolute_difference_in_changes_between_members_as_percent_of_their_mean_size": 2.3}, "rev-vdW-DF2 against r²SCAN+rVV10": {"on_each_member's_sign": {"agree": 3, "disagree": 0}, "on_each_pair's_order": {"agree": 3, "disagree": 0}, "mean_difference": -0.117, "mean_absolute_difference_as_percent_of_the_mean_size": 6.2, "mean_absolute_difference_in_changes_between_members_as_percent_of_their_mean_size": 7.4}, "HSE06 against r²SCAN+rVV10": {"on_each_member's_sign": {"agree": 3, "disagree": 0}, "on_each_pair's_order": {"agree": 3, "disagree": 0}, "mean_difference": 0.1, "mean_absolute_difference_as_percent_of_the_mean_size": 5.3, "mean_absolute_difference_in_changes_between_members_as_percent_of_their_mean_size": 2.9}}}]}